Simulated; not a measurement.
{"formula": "CuAuSe4", "space_group": "P2_1/m", "property": "Mössbauer parameters", "of": {"nucleus": "197Au"}, "method": {"name": "r²SCAN", "program": "dft", "known_error": "Those of linear gold(I) were 11 to 38% too small, and those of square-planar gold(III) up to 1.9 mm/s off, most of all where the measured one is near zero."}, "notes": ["Spin–orbit coupling is left out, which can move the gradients at and beside Au. In our tests it moved some heavy elements' by next to nothing, and Bi's in Bi₂Se₃ by over half.", "The remaining notes are on the crystal's structure and ground state.", "r²SCAN puts Cu's and Ag's filled d levels too high, so such a compound's gap is typically 0.6 to 1.1 eV too narrow, and can close."], "values": {"sites": {"Au": {"isomer_shift_mm_per_s": null, "quadrupole_splitting_mm_per_s": 2.46, "Vzz_1e21_V_per_m2": 23.1, "asymmetry": 0.12, "Vzz_axis": "at 89° to its shortest bond (to Se)"}}}, "structure": {"cell": {"a": 4.488, "b": 7.453, "c": 8.124, "beta": 93.62}, "sites": [["Cu", "2e", 0.4605, 0.25, 0.3385], ["Au", "2a", 0, 0, 0], ["Se", "2e", 0.5676, 0.25, 0.632], ["Se", "2e", 0.6541, 0.25, 0.0675], ["Se", "4f", 0.1038, 0.4995, 0.3054]], "relaxed_in": "r²SCAN", "starting_structure": "a measured one from the Crystallography Open Database"}, "ground_state": {"method": "r²SCAN", "program": "dft", "energy_above_hull_meV_per_atom": 0, "magnetic_order": "none"}, "notes_on_the_results": {"notes": ["The parameters are for atoms at rest. Velocities are for the γ ray of 77.3 keV. The splitting has the sign of eQVzz, for the ground level's tabulated quadrupole moment Q of +547 mb (Stone, IAEA, INDC(NDS)-0833, 2021).", "At Au the isomer shift comes out as +1.81 mm/s.", "By Löwdin's projections in the DFT code, Au's d orbitals hold 9.48 electrons, and dxy + dx²−y² − (dxz + dyz)/2 − dz² is −0.35, with z along the axis of Vzz. These counts move charge from anions to cations, so they compare only between sites with like neighbours, and to about 0.03 electron. A positive imbalance makes Vzz more positive, but uneven p orbitals, which aren't counted, often outweigh it.", "The isomer shift is against a source in Pt, from the density at the nucleus by a straight line that is fitted to the measured shifts of 12 sites. It misses those by nearly a fifth of their range, so the shift isn't given as a value."]}, "run_times": {"this_property": ["r²SCAN single point with electric field gradients (12 atoms, 160 k-points): 68 s on 4 vCPUs (Intel Xeon).", "r²SCAN single point (12 atoms, 160 k-points): 36 s on 4 vCPUs (AMD EPYC).", "Together these used 6.9 vCPU-minutes."]}}